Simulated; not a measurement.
{"material": "amorphous SiO₂/largely crystalline HfO₂ with an oxide layer of 75% Mg and 25% Zr", "family": "dipole layers between amorphous silica and largely crystalline hafnia", "design": {"dopant": "Zr", "codopant": "Mg", "share": 75}, "added_cations_1e14_per_cm2": {"Mg": 5.44, "Zr": 1.81}, "method": "Learned potentials made this structure. NEP89 quenched the two films, and PET-MAD relaxed them, and then, with every mass set to 25 u, melted the middle of the stack at 5000 K, held it at 3200 K for 4.5 ps, cooled it to 1400 K in 9 ps and then to 100 K, and relaxed it. r²SCAN at 500 eV (PAW, Γ point, dipole correction) then relaxed it for up to 12 steps, towards 0.12 eV/Å. Atoms tagged 0 stayed where the potentials put them, and those tagged 2 moved as one body. The undoped stacks' and crystalline oxides' values were calculated beforehand in the DFT code, with the same PAW files. A threshold shift is the vacuum step of a blank, which is the same stack with a layer of HfO₂, less this stack's.", "check_against_measurements": "This method missed its check: for six elements, differences between mean shifts were 0.32 V off, where 0.25 was allowed and predicting no change gives 0.44. That supports a large change's direction, and not its size. The other quantities are unchecked. No measured shift was compared for Zr.", "limits": "There is no silicon channel, gate metal or fixed charge, and the layer was put at the interface by hand. The potentials have no explicit long-range electrostatics. PET-MAD's energies favour large dipoles more than r²SCAN's do, so it probably exaggerates differences between layers. The slab's free faces can set its gap. The melt's height is fixed by an assumed volume for each oxide, which the added thickness mostly repeats.", "note": "This is one small glass. Its step scatters from glass to glass by 0.6 to 1.2 V, depending on the layer, so only the mean of many is a prediction. A state's shares are as the DFT code divides it among the atoms, and another division would give other shares.", "zero_of_the_shifts": "The blank only adds HfO₂ to HfO₂, which should shift nothing, yet its vacuum step lies 0.26 ± 0.05 V from that of the stack with no layer, for an unknown cause. So the zero of these shifts is unsure by about that much, and those from the blank were mostly more negative than the measured ones. This layer's mean shift is negative from the blank and positive from the stack with no layer, so the calculation doesn't show which way it moves a threshold.", "threshold_shift_of_all_cells_V": {"mean": -0.155, "standard_error": 0.074, "cells": 128, "mean_from_the_stack_with_no_layer": 0.11}, "r2SCAN": {"vacuum_step_hafnia_less_silica_eV": -2.133, "slab_gap_eV": 3.832, "highest_filled_state_shares": {"O": 0.94, "Si": 0.04, "Hf": 0.01, "Mg": 0.01, "Zr": 0.0}, "lowest_empty_state_shares": {"O": 0.4, "Si": 0.0, "Hf": 0.59, "Mg": 0.0, "Zr": 0.01}, "threshold_shift_V": 1.366, "largest_force_left_eV_per_angstrom": 0.096, "dopants": {"Mg": {"effective_coordination_number": 4.61, "oxygen_bond_angstrom": 2.031, "share_of_its_oxygens_on_Si": 0.38, "share_of_its_oxygens_on_Hf": 0.75}, "Zr": {"effective_coordination_number": 5.69, "oxygen_bond_angstrom": 2.103, "share_of_its_oxygens_on_Si": 0.17, "share_of_its_oxygens_on_Hf": 0.83}}, "Si_O_Si_bridges": 40, "oxygens_on_one_Si": 16, "O_O_bonds": 0}, "structure_from_the_learned_potentials": {"cell_angstrom": [10.5, 10.5, 29.0], "elements": "O Si Si O O Si Si O O Si O O O O O O Si Si O O O O O Si O O O O O Si O O Si Si Si O O O O O Si O Si O O Si O Si O O O O O O Si Si Si O Si O Si O O O O O Si Si Si O O O O O Hf O O O O O Hf O Hf O Hf O O O O Hf O O O O O Hf O Hf Hf O Hf O O Hf Hf O O O O Hf O O Hf O O Hf Hf O Hf Hf O Hf Hf O O O Hf O O O O Hf O Hf O O Hf Hf O O O O O O Mg O Mg O Mg O Zr O O Mg Mg Mg Zr O O O O O", "tags": "100010010110110111110011000011111010011100101100100110011100101100100111222212212121221211222221122221211212112212211212111111212112211222111111111111111111111111", "positions_angstrom": [[3.255, 2.732, 13.56], [0.858, 0.258, 6.88], [0.683, 7.931, 6.532], [0.767, 7.976, 8.162], [5.901, 8.163, 19.843], [5.648, 7.048, 6.787], [1.409, 3.101, 6.945], [9.641, 5.434, 11.657], [6.904, 7.275, 5.734], [2.96, 0.075, 10.93], [9.492, 9.808, 12.8], [8.52, 2.298, 8.408], [7.326, 5.052, 15.64], [4.489, 10.227, 11.242], [2.857, 6.079, 8.252], [2.2, 0.66, 12.268], [0.702, 6.144, 11.915], [7.989, 6.547, 15.655], [8.442, 7.81, 11.601], [2.168, 9.273, 10.33], [10.346, 3.455, 6.687], [1.143, 9.414, 5.998], [6.98, 7.723, 15.069], [9.803, 8.804, 11.65], [4.306, 6.373, 6.131], [8.108, 4.556, 7.186], [7.948, 8.412, 7.819], [8.141, 2.042, 5.934], [10.051, 9.325, 10.12], [7.575, 2.53, 9.806], [8.625, 2.821, 14.246], [1.723, 5.819, 10.684], [5.225, 5.919, 11.9], [8.178, 8.204, 6.198], [6.033, 0.036, 10.837], [1.36, 10.481, 8.403], [1.685, 6.778, 6.004], [3.129, 1.35, 9.921], [6.418, 9.335, 9.811], [0.705, 0.822, 15.699], [8.206, 0.493, 6.488], [6.148, 6.028, 7.935], [1.045, 9.977, 16.495], [6.993, 0.261, 7.583], [1.654, 3.0, 11.275], [1.961, 2.22, 12.706], [1.627, 2.932, 8.532], [8.802, 3.104, 7.011], [0.498, 7.736, 11.94], [5.395, 8.51, 7.516], [6.852, 3.969, 9.437], [8.358, 2.578, 11.231], [4.359, 6.343, 10.577], [9.749, 0.4, 7.002], [2.838, 5.842, 6.658], [2.49, 2.816, 9.874], [8.281, 6.278, 11.079], [6.845, 5.826, 11.656], [6.639, 9.308, 8.251], [1.596, 1.596, 6.312], [4.633, 3.596, 13.754], [2.412, 4.269, 6.372], [1.102, 5.653, 13.377], [6.368, 1.436, 10.042], [9.667, 7.594, 6.009], [8.064, 9.692, 5.493], [3.109, 5.622, 9.811], [0.899, 9.18, 9.253], [7.376, 5.182, 8.503], [8.333, 6.085, 9.474], [0.6, 2.592, 13.501], [3.518, 4.052, 9.788], [4.566, 6.524, 21.696], [4.236, 8.274, 23.506], [3.088, 10.024, 23.081], [7.045, 4.774, 23.46], [8.537, 4.721, 19.096], [9.489, 8.277, 23.504], [7.088, 10.028, 21.501], [1.019, 4.76, 19.753], [0.424, 1.274, 21.974], [7.981, 9.605, 17.468], [5.681, 4.774, 21.982], [4.842, 8.416, 16.234], [3.091, 3.024, 23.078], [1.793, 4.78, 23.457], [0.538, 8.302, 19.751], [7.094, 6.518, 21.499], [5.857, 1.454, 19.821], [7.169, 9.975, 19.362], [4.564, 3.024, 21.688], [4.562, 10.027, 21.696], [9.815, 6.528, 21.691], [1.791, 1.274, 23.447], [9.488, 4.78, 23.507], [0.788, 6.415, 15.246], [5.463, 10.005, 18.185], [8.344, 6.525, 23.084], [5.679, 1.277, 21.985], [9.486, 1.27, 23.502], [8.342, 3.026, 23.089], [8.268, 1.256, 19.372], [1.838, 3.028, 21.494], [1.89, 2.854, 19.325], [4.648, 6.702, 15.042], [7.094, 3.025, 21.502], [6.184, 3.291, 17.764], [9.814, 3.028, 21.698], [0.636, 1.247, 19.899], [1.832, 10.049, 19.317], [9.808, 10.025, 21.686], [7.047, 8.274, 23.452], [7.284, 6.425, 19.282], [1.838, 10.022, 21.493], [1.843, 6.524, 21.494], [7.357, 3.1, 19.425], [6.445, 9.812, 16.159], [4.233, 1.279, 23.506], [4.564, 8.024, 18.238], [3.09, 6.524, 23.082], [6.0, 4.771, 19.905], [7.032, 3.056, 15.747], [1.823, 6.654, 19.359], [3.413, 6.244, 18.293], [3.56, 3.314, 18.289], [0.573, 2.844, 17.828], [0.429, 4.779, 21.979], [4.756, 4.447, 12.377], [1.795, 8.276, 23.451], [0.289, 4.59, 15.931], [5.97, 2.676, 13.962], [8.342, 10.024, 23.083], [7.044, 1.279, 23.461], [9.713, 8.236, 17.987], [2.755, 6.835, 15.292], [4.235, 4.77, 23.501], [0.428, 8.278, 21.976], [5.676, 8.276, 21.982], [9.331, 6.687, 14.782], [3.058, 8.427, 19.538], [5.879, 6.472, 17.862], [5.726, 1.273, 16.348], [0.122, 10.136, 17.94], [0.419, 8.546, 16.031], [7.752, 9.085, 13.396], [8.398, 8.198, 19.535], [4.808, 4.817, 18.244], [7.379, 0.046, 14.667], [9.804, 1.396, 18.256], [8.4, 6.821, 17.259], [10.319, 2.658, 15.485], [6.871, 10.404, 12.16], [4.644, 4.622, 15.045], [10.24, 4.71, 17.959], [9.574, 3.442, 12.46], [7.498, 1.435, 13.162], [4.76, 1.613, 18.132], [3.111, 1.088, 19.305], [2.469, 9.889, 17.27], [4.933, 6.951, 13.119], [8.687, 2.435, 16.788], [0.498, 6.593, 17.797]]}, "structure_after_r2SCAN": {"cell_angstrom": [10.5, 10.5, 29.0], "elements": "O Si Si O O Si Si O O Si O O O O O O Si Si O O O O O Si O O O O O Si O O Si Si Si O O O O O Si O Si O O Si O Si O O O O O O Si Si Si O Si O Si O O O O O Si Si Si O O O O O Hf O O O O O Hf O Hf O Hf O O O O Hf O O O O O Hf O Hf Hf O Hf O O Hf Hf O O O O Hf O O Hf O O Hf Hf O Hf Hf O Hf Hf O O O Hf O O O O Hf O Hf O O Hf Hf O O O O O O Mg O Mg O Mg O Zr O O Mg Mg Mg Zr O O O O O", "tags": "100010010110110111110011000011111010011100101100100110011100101100100111222212212121221211222221122221211212112212211212111111212112211222111111111111111111111111", "positions_angstrom": [[3.299, 2.616, 13.448], [0.858, 0.258, 6.88], [0.683, 7.931, 6.532], [0.767, 7.976, 8.162], [5.758, 8.048, 19.421], [5.648, 7.048, 6.787], [1.409, 3.101, 6.945], [9.753, 5.428, 11.589], [6.904, 7.275, 5.734], [2.987, 0.048, 10.869], [9.597, 9.793, 12.766], [8.52, 2.298, 8.408], [7.243, 5.157, 15.253], [4.505, 10.233, 11.278], [2.857, 6.079, 8.252], [2.157, 0.625, 12.163], [0.82, 6.136, 11.826], [8.076, 6.554, 15.361], [8.52, 7.782, 11.575], [2.21, 9.238, 10.28], [10.346, 3.455, 6.687], [1.143, 9.414, 5.998], [7.118, 7.787, 14.825], [9.876, 8.785, 11.615], [4.306, 6.373, 6.131], [8.108, 4.556, 7.186], [7.948, 8.412, 7.819], [8.141, 2.042, 5.934], [10.056, 9.364, 10.105], [7.572, 2.522, 9.781], [8.642, 2.883, 14.076], [1.842, 5.769, 10.631], [5.328, 5.816, 11.836], [8.178, 8.204, 6.198], [6.038, 0.019, 10.82], [1.36, 10.481, 8.403], [1.685, 6.778, 6.004], [3.202, 1.311, 9.847], [6.388, 9.312, 9.8], [0.769, 0.8, 15.425], [8.206, 0.493, 6.488], [6.148, 6.028, 7.935], [1.112, 9.924, 16.161], [6.993, 0.261, 7.583], [1.762, 3.004, 11.19], [1.98, 2.187, 12.595], [1.627, 2.932, 8.532], [8.802, 3.104, 7.011], [0.583, 7.719, 11.816], [5.395, 8.51, 7.516], [6.852, 3.969, 9.437], [8.398, 2.543, 11.181], [4.486, 6.285, 10.514], [9.749, 0.4, 7.002], [2.838, 5.842, 6.658], [2.585, 2.789, 9.796], [8.365, 6.255, 11.049], [6.963, 5.734, 11.647], [6.639, 9.308, 8.251], [1.596, 1.596, 6.312], [4.702, 3.426, 13.562], [2.412, 4.269, 6.372], [1.296, 5.679, 13.271], [6.366, 1.432, 10.043], [9.667, 7.594, 6.009], [8.064, 9.692, 5.493], [3.216, 5.578, 9.76], [0.899, 9.18, 9.253], [7.376, 5.182, 8.503], [8.369, 6.073, 9.446], [0.624, 2.617, 13.361], [3.63, 4.008, 9.669], [4.442, 6.477, 21.342], [4.112, 8.226, 23.153], [2.963, 9.977, 22.727], [6.92, 4.727, 23.106], [8.41, 4.703, 18.794], [9.365, 8.23, 23.15], [6.963, 9.98, 21.147], [0.89, 4.705, 19.41], [0.299, 1.227, 21.62], [7.963, 9.597, 17.202], [5.556, 4.726, 21.628], [4.854, 8.442, 15.856], [2.966, 2.976, 22.724], [1.668, 4.732, 23.103], [0.417, 8.273, 19.435], [6.969, 6.471, 21.145], [5.736, 1.435, 19.469], [7.07, 9.934, 19.034], [4.439, 2.977, 21.334], [4.438, 9.979, 21.342], [9.69, 6.48, 21.337], [1.667, 1.227, 23.093], [9.364, 4.732, 23.153], [0.984, 6.375, 15.14], [5.396, 9.971, 17.866], [8.219, 6.477, 22.73], [5.554, 1.229, 21.632], [9.362, 1.223, 23.148], [8.217, 2.978, 22.735], [8.166, 1.193, 19.085], [1.714, 2.981, 21.14], [1.786, 2.804, 18.987], [4.957, 6.508, 15.044], [6.969, 2.977, 21.149], [6.064, 3.249, 17.438], [9.69, 2.981, 21.345], [0.516, 1.191, 19.557], [1.757, 10.023, 18.999], [9.684, 9.977, 21.332], [6.923, 8.226, 23.099], [7.114, 6.388, 18.866], [1.714, 9.974, 21.14], [1.718, 6.476, 21.14], [7.263, 3.048, 19.056], [6.432, 9.841, 15.859], [4.108, 1.231, 23.153], [4.389, 8.032, 17.834], [2.966, 6.476, 22.728], [5.872, 4.76, 19.525], [6.943, 3.097, 15.43], [1.723, 6.607, 19.058], [3.373, 6.174, 18.188], [3.414, 3.255, 17.91], [0.471, 2.754, 17.509], [0.305, 4.731, 21.626], [4.799, 4.339, 12.232], [1.67, 8.229, 23.097], [0.332, 4.545, 15.716], [6.052, 2.511, 13.636], [8.217, 9.976, 22.729], [6.92, 1.231, 23.108], [9.632, 8.216, 17.723], [3.023, 6.5, 15.39], [4.11, 4.723, 23.148], [0.303, 8.23, 21.622], [5.552, 8.228, 21.628], [9.479, 6.627, 14.617], [2.941, 8.4, 19.208], [5.704, 6.407, 17.301], [5.631, 1.243, 16.019], [0.121, 10.066, 17.57], [0.59, 8.477, 15.676], [7.858, 9.074, 13.3], [8.288, 8.13, 19.229], [4.668, 4.74, 17.866], [7.538, 0.106, 14.526], [9.69, 1.299, 17.945], [8.329, 6.77, 17.006], [10.314, 2.642, 15.317], [6.95, 10.342, 12.085], [4.856, 4.294, 14.952], [10.126, 4.671, 17.676], [9.609, 3.487, 12.346], [7.665, 1.414, 12.948], [4.639, 1.576, 17.768], [3.015, 1.063, 19.009], [2.528, 9.833, 16.985], [5.052, 6.773, 13.103], [8.576, 2.511, 16.605], [0.443, 6.572, 17.462]]}, "run_times": ["melt and quench of 2 cells with the learned potential PET-MAD, 64 runs (162 atoms): 2,016 to 4,498 s each on 4 vCPUs (AMD EPYC, Intel Xeon).", "r²SCAN relaxation, 128 runs (162 atoms): 100 to 1,011 s each on 16 vCPUs (AMD EPYC, Intel Xeon).", "HSE06 single point, 4 runs (162 atoms): 415 to 846 s each on 16 vCPUs (AMD EPYC, Intel Xeon)."]}